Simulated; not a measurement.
{"formula": "C20H14", "space_group": "P2_1", "property": "Bader charges", "method": {"name": "r²SCAN+rVV10, with Bader's analysis of an all-electron density by linearised augmented plane waves (LAPW), on the structure that was relaxed by PAW", "program": "dft", "known_error": "We give no figure for the error by LAPW, which is used since the crystal has a C–C bond under 1.3 Å. How the electrons of a short C–C bond, triple or double, are divided between its two carbons is sensitive to the method and the basis, so those carbons' own charges are less sure than an element's mean."}, "notes": ["Sites are numbered by element in the order of the structure's list, and are given only where an element's atoms differ by 0.05 e or more.", "A Bader charge is not an oxidation state: in a salt it's usually smaller, and in an alloy it also counts how the atoms share the space.", "Our own script averages the atoms' charges, and gives any maximum of the density on a bond between two like atoms of a non-metal or metalloid to those atoms.", "The remaining notes are on the crystal's structure and ground state.", "In a crystal of molecules, the gap in r²SCAN+rVV10 was typically 35 to 45% narrower than by G₀W₀ in our tests."], "values": {"mean_charges_e": {"C": -0.03, "H": 0.05}, "charges_of_unlike_sites_e": {"C1": -0.02, "C2": -0.03, "C3": -0.02, "C4": -0.03, "C5": -0.02, "C6": -0.02, "C7": -0.03, "C8": -0.03, "C9": -0.03, "C10": 0.0, "C11": -0.01, "C12": -0.03, "C13": -0.02, "C14": -0.02, "C15": -0.01, "C16": -0.04, "C17": 0.07, "C18": -0.35, "C19": -0.02, "C20": -0.01, "H1": 0.02, "H2": 0.03, "H3": 0.04, "H4": 0.03, "H5": 0.19, "H6": 0.04, "H7": 0.03, "H8": 0.05, "H9": 0.04, "H10": 0.03, "H11": 0.03, "H12": 0.03, "H13": 0.04, "H14": 0.06}, "mean_basin_volumes_Å3": {"C": 11.5, "H": 6.5}}, "structure": {"cell": {"a": 6.393, "b": 7.305, "c": 13.796, "beta": 95.6}, "sites": [["C", "2a", 0.0003, 0, 0.4068], ["C", "2a", 0.0364, 0.0329, 0.5076], ["C", "2a", 0.0594, 0.4386, 0.7949], ["C", "2a", 0.1286, 0.8902, 0.2557], ["C", "2a", 0.1502, 0.0676, 0.9706], ["C", "2a", 0.1628, 0.9186, 0.3572], ["C", "2a", 0.1751, 0.0222, 0.8747], ["C", "2a", 0.1912, 0.548, 0.6474], ["C", "2a", 0.2206, 0.5175, 0.7461], ["C", "2a", 0.226, 0.9892, 0.5606], ["C", "2a", 0.2429, 0.0265, 0.6642], ["C", "2a", 0.2366, 0.3411, 0.2896], ["C", "2a", 0.3208, 0.1269, 0.033], ["C", "2a", 0.354, 0.8722, 0.4121], ["C", "2a", 0.3723, 0.0341, 0.8391], ["C", "2a", 0.3863, 0.9075, 0.5098], ["C", "2a", 0.3997, 0.9905, 0.736], ["C", "2a", 0.405, 0.411, 0.2806], ["C", "2a", 0.4559, 0.5884, 0.0966], ["C", "2a", 0.4819, 0.6368, 0.0012], ["H", "2a", -0.0041, 0.0571, 0.9965], ["H", "2a", 0.0403, 0.9759, 0.8273], ["H", "2a", 0.0888, 0.594, 0.4554], ["H", "2a", 0.0855, 0.4137, 0.8726], ["H", "2a", 0.09, 0.2791, 0.3011], ["H", "2a", 0.1054, 0.0939, 0.6881], ["H", "2a", 0.2541, 0.8308, 0.2184], ["H", "2a", 0.3145, 0.6095, 0.6097], ["H", "2a", 0.2999, 0.1649, 0.1075], ["H", "2a", 0.3012, 0.5942, 0.1224], ["H", "2a", 0.3689, 0.554, 0.7865], ["H", "2a", 0.348, 0.6848, 0.9537], ["H", "2a", 0.4772, 0.8086, 0.375], ["H", "2a", 0.4645, 0.3717, 0.4511]], "relaxed_in": "r²SCAN+rVV10", "starting_structure": "a measured one from the Crystallography Open Database"}, "ground_state": {"method": "r²SCAN+rVV10", "program": "dft", "energy_above_hull_meV_per_atom": 222, "magnetic_order": "none"}, "notes_on_the_results": {"notes": ["The remaining notes are on the crystal's structure and ground state.", "Its volume ends 5% smaller than in the measured structure from which it began. The calculation leaves out thermal and zero-point expansion."]}, "run_times": {"this_property": ["r²SCAN+rVV10 all-electron LAPW single point with Bader charges (68 atoms, 75 k-points): 11 min on 16 vCPUs (Intel Xeon)."]}}